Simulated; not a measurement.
{"formula": "PtAu2", "space_group": "I4/mmm", "property": "band gap", "method": {"name": "HSE06, without phonons or spin–orbit coupling", "program": "dft", "known_error": "In our tests HSE06 closed several narrow gaps, of up to 0.3 eV, and an optical one of 0.75 eV. A zero can also be false where the real crystal has a lower symmetry."}, "caution": "The crystal's structure or ground state is in some doubt; see the notes after the results.", "values": {"band_gap_eV": 0.0, "band_gap_with_spin_orbit_eV": null}, "structure": {"cell": {"a": 2.862, "c": 12.228}, "sites": [["Pt", "2a", 0, 0, 0], ["Au", "4e", 0, 0, 0.3361]], "relaxed_in": "r²SCAN", "starting_structure": "a calculated one from the Alexandria database"}, "ground_state": {"method": "r²SCAN", "program": "dft", "energy_above_hull_meV_per_atom": 31, "band_gap_eV": 0.0, "band_gap_with_spin_orbit_eV": 0.0, "magnetic_order": "none"}, "notes_on_the_results": {"notes": ["HSE06 with spin–orbit coupling wasn't run, since so plain a metal would have no gap with it either.", "The remaining notes are on the crystal's structure and ground state.", "Another structure of this formula, one from Alexandria in space group P-3m1, lies 18 meV per atom below the crystal."]}, "run_times": {"this_property": ["HSE06 single point with band energies (3 atoms, 512 k-points, bands at 6 k-points): 10 s on 16 vCPUs (AMD EPYC)."]}}